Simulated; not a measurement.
{"material": "amorphous Hf₀.₅Nb₀.₅O₁.₆₄N₀.₄₁ on GaN", "family": "amorphous insulators on GaN and silicon carbide", "design": {"channel": "GaN", "host": "Nb", "guest": "Hf", "share": 0.5, "nitrogen": 0.2}, "what": "one periodic stack of amorphous Hf₀.₅Nb₀.₅O₁.₆₄N₀.₄₁ and GaN(0001), with two interfaces", "formula": "Ga120Hf18Nb18H18N136O66", "method": "Quenched from the melt with the learned potential PET-MAD, and partly relaxed in r²SCAN with the channel's inner planes held. The barriers use this stack's line-up, HSE06 edges for the channel, and dielectric-dependent PBE0 edges for the vibrating glass. The channel is two mirrored halves, whose backs are capped with hydrogen and face each other across a gap.", "check_against_measurements": {"summary": "Barriers for holes were compared with 18 photoemission values from three groups, mostly of simple oxides on GaN. A change of insulator within one group's values was 0.63 eV off, against 1.03 eV for predicting no change, but among the metal oxides alone it was hardly better than predicting no change. Barriers for electrons failed the same check (1.6 eV off, no better than no change), and oxynitrides, the interface's own dipole and the other properties are unchecked.", "properties": {"barrier for holes": {"bar": "missed, with an error in a change of 0.63 eV, where 0.5 was allowed and predicting no change gives 1.03", "least_change_taken_as_resolved": "0.65 eV"}}, "failed": {"barrier for electrons": "an error in a change of 1.63 eV, against a bar of 0.50 and 1.60 for predicting no change"}}, "known_limit": "Against 12 measured cases on GaN and SiC, ten of this method's conduction edges were within about 0.8 eV, as often high as low. MgO's was about 3 eV too low, and that of an oxide of Al and Ti 1.5 eV too high. So a change in the barrier for electrons between insulators was no better than predicting none.", "caveats": ["By our own rule, a cell is partly crystallised if its cations' strongest Bragg peak is over half a perfect crystal's. Glassy ones have 0.15 to 0.4 of it, and some lie between.", "The hybrid's gaps of these glasses can miss those of real films by about 2 eV either way. Silica's is 9.9 eV against a measured 8.9 (Afanas'ev and Stesmans, 2000), and MgO's barriers on GaN are 2.3 eV for holes and 0.1 for electrons, against a measured 1.2 and 2.8 (Supardan and colleagues, 2019)."], "against_photoemission": "This very pair wasn't compared. In the check's HfO₂ on GaN, the barrier for holes is 0.31 eV above the median of 2 series of measurements (whose values span 1.3 eV). Nitrogen moves the valence edge, and this design may miss by another amount.", "quench_ps": 13.8, "partly_crystallised": false, "strongest_bragg_peak_of_the_cations": 0.308, "barriers_ev": {"electrons": 0.314, "holes": 0.313}, "r2scan_gap_at_one_k_point_ev": 2.135, "largest_force_left_ev_angstrom": 0.036, "structure_from_learned_potential": {"lattice_angstrom": [[9.567, 5.524, 0.0], [-9.567, 5.524, 0.0], [0.0, 0.0, 45.654]], "sites_fractional": [["Ga", 0.9946, 0.5017, 0.6146], ["Ga", 0.1612, 0.838, 0.6141], ["Ga", 0.9913, 0.0007, 0.6138], ["Ga", 0.1619, 0.3349, 0.6149], ["Ga", 0.3278, 0.6667, 0.6149], ["Ga", 0.3292, 0.1675, 0.6144], ["Ga", 0.4924, 0.4989, 0.6148], ["Ga", 0.658, 0.835, 0.6162], ["Ga", 0.4911, 0.9984, 0.6152], ["Ga", 0.6632, 0.3364, 0.6132], ["Ga", 0.8284, 0.6661, 0.6135], ["Ga", 0.8316, 0.1702, 0.614], ["N", 0.1619, 0.6694, 0.6016], ["N", 0.3298, 0.0023, 0.5999], ["N", 0.1617, 0.1665, 0.6015], ["N", 0.3284, 0.5014, 0.6007], ["N", 0.4932, 0.834, 0.6004], ["N", 0.4944, 0.3337, 0.5998], ["N", 0.6605, 0.6681, 0.6021], ["N", 0.8251, 0.0, 0.6002], ["N", 0.6606, 0.1657, 0.6019], ["N", 0.8302, 0.5015, 0.5995], ["N", 0.993, 0.8347, 0.5997], ["N", 0.9961, 0.3364, 0.5998], ["Ga", 0.1661, 0.667, 0.5581], ["Ga", 0.3336, 0.0007, 0.5575], ["Ga", 0.1662, 0.1667, 0.558], ["Ga", 0.3328, 0.5003, 0.5579], ["Ga", 0.4993, 0.8335, 0.5579], ["Ga", 0.499, 0.3334, 0.5574], ["Ga", 0.6657, 0.6672, 0.5583], ["Ga", 0.832, 0.9997, 0.5577], ["Ga", 0.6658, 0.1661, 0.5581], ["Ga", 0.8333, 0.5003, 0.5572], ["Ga", 0.9993, 0.8336, 0.5574], ["Ga", 0.9997, 0.334, 0.5576], ["N", 0.0, 0.5, 0.5437], ["N", 0.1667, 0.8333, 0.5437], ["N", 0.0, 0.0, 0.5437], ["N", 0.1667, 0.3333, 0.5437], ["N", 0.3333, 0.6667, 0.5437], ["N", 0.3333, 0.1667, 0.5437], ["N", 0.5, 0.5, 0.5437], ["N", 0.6667, 0.8333, 0.5437], ["N", 0.5, 0.0, 0.5437], ["N", 0.6667, 0.3333, 0.5437], ["N", 0.8333, 0.6667, 0.5437], ["N", 0.8333, 0.1667, 0.5437], ["Ga", 0.0, 0.5, 0.5008], ["Ga", 0.1667, 0.8333, 0.5008], ["Ga", 0.0, 0.0, 0.5008], ["Ga", 0.1667, 0.3333, 0.5008], ["Ga", 0.3333, 0.6667, 0.5008], ["Ga", 0.3333, 0.1667, 0.5008], ["Ga", 0.5, 0.5, 0.5008], ["Ga", 0.6667, 0.8333, 0.5008], ["Ga", 0.5, 0.0, 0.5008], ["Ga", 0.6667, 0.3333, 0.5008], ["Ga", 0.8333, 0.6667, 0.5008], ["Ga", 0.8333, 0.1667, 0.5008], ["N", 0.1667, 0.6667, 0.4868], ["N", 0.3333, 1.0, 0.4868], ["N", 0.1667, 0.1667, 0.4868], ["N", 0.3333, 0.5, 0.4868], ["N", 0.5, 0.8333, 0.4868], ["N", 0.5, 0.3333, 0.4868], ["N", 0.6667, 0.6667, 0.4868], ["N", 0.8333, 1.0, 0.4868], ["N", 0.6667, 0.1667, 0.4868], ["N", 0.8333, 0.5, 0.4868], ["N", 0.0, 0.8333, 0.4868], ["N", 1.0, 0.3333, 0.4868], ["Ga", 0.1667, 0.6667, 0.4439], ["Ga", 0.3333, 1.0, 0.4439], ["Ga", 0.1667, 0.1667, 0.4439], ["Ga", 0.3333, 0.5, 0.4439], ["Ga", 0.5, 0.8333, 0.4439], ["Ga", 0.5, 0.3333, 0.4439], ["Ga", 0.6667, 0.6667, 0.4439], ["Ga", 0.8333, 1.0, 0.4439], ["Ga", 0.6667, 0.1667, 0.4439], ["Ga", 0.8333, 0.5, 0.4439], ["Ga", 0.0, 0.8333, 0.4439], ["Ga", 1.0, 0.3333, 0.4439], ["N", 0.0, 0.5, 0.4299], ["N", 0.1667, 0.8333, 0.4299], ["N", 0.0, 0.0, 0.4299], ["N", 0.1667, 0.3333, 0.4299], ["N", 0.3333, 0.6667, 0.4299], ["N", 0.3333, 0.1667, 0.4299], ["N", 0.5, 0.5, 0.4299], ["N", 0.6667, 0.8333, 0.4299], ["N", 0.5, 0.0, 0.4299], ["N", 0.6667, 0.3333, 0.4299], ["N", 0.8333, 0.6667, 0.4299], ["N", 0.8333, 0.1667, 0.4299], ["Ga", 0.0, 0.5, 0.387], ["Ga", 0.1667, 0.8333, 0.387], ["Ga", 0.0, 0.0, 0.387], ["Ga", 0.1667, 0.3333, 0.387], ["Ga", 0.3333, 0.6667, 0.387], ["Ga", 0.3333, 0.1667, 0.387], ["Ga", 0.5, 0.5, 0.387], ["Ga", 0.6667, 0.8333, 0.387], ["Ga", 0.5, 0.0, 0.387], ["Ga", 0.6667, 0.3333, 0.387], ["Ga", 0.8333, 0.6667, 0.387], ["Ga", 0.8333, 0.1667, 0.387], ["N", 0.1667, 0.6667, 0.373], ["N", 0.3333, 1.0, 0.373], ["N", 0.1667, 0.1667, 0.373], ["N", 0.3333, 0.5, 0.373], ["N", 0.5, 0.8333, 0.373], ["N", 0.5, 0.3333, 0.373], ["N", 0.6667, 0.6667, 0.373], ["N", 0.8333, 1.0, 0.373], ["N", 0.6667, 0.1667, 0.373], ["N", 0.8333, 0.5, 0.373], ["N", 0.0, 0.8333, 0.373], ["N", 1.0, 0.3333, 0.373], ["H", 0.3333, 1.0, 0.3507], ["H", 0.1667, 0.1667, 0.3507], ["H", 0.3333, 0.5, 0.3507], ["H", 0.5, 0.8333, 0.3507], ["H", 0.6667, 0.6667, 0.3507], ["H", 0.6667, 0.1667, 0.3507], ["H", 0.8333, 0.5, 0.3507], ["H", 0.0, 0.8333, 0.3507], ["H", 1.0, 0.3333, 0.3507], ["Ga", 0.0057, 0.5046, 0.0034], ["Ga", 0.1768, 0.8421, 0.9973], ["Ga", 0.0082, 0.0074, 0.9974], ["Ga", 0.1726, 0.3406, 0.0003], ["Ga", 0.3346, 0.6678, 0.002], ["Ga", 0.3406, 0.175, 0.0006], ["Ga", 0.5092, 0.5076, 0.0002], ["Ga", 0.672, 0.8385, 0.0075], ["Ga", 0.5042, 0.0048, 0.9993], ["Ga", 0.6737, 0.3359, 0.0025], ["Ga", 0.8428, 0.6733, 0.9999], ["Ga", 0.8392, 0.1744, 0.9975], ["N", 0.1709, 0.6762, 0.015], ["N", 0.3395, 0.007, 0.0135], ["N", 0.1715, 0.172, 0.0137], ["N", 0.3407, 0.5036, 0.0149], ["N", 0.5038, 0.8376, 0.014], ["N", 0.5085, 0.3401, 0.0147], ["N", 0.676, 0.6731, 0.0145], ["N", 0.8398, 0.0064, 0.013], ["N", 0.6708, 0.1647, 0.0143], ["N", 0.8383, 0.5074, 0.0151], ["N", 0.0083, 0.8414, 0.0126], ["N", 0.0045, 0.3349, 0.015], ["Ga", 0.1669, 0.6688, 0.0572], ["Ga", 0.3335, 0.0005, 0.0564], ["Ga", 0.1671, 0.1672, 0.0565], ["Ga", 0.3336, 0.4995, 0.0571], ["Ga", 0.4988, 0.8341, 0.0576], ["Ga", 0.5008, 0.3339, 0.0571], ["Ga", 0.6677, 0.6656, 0.0578], ["Ga", 0.8369, 0.0036, 0.0569], ["Ga", 0.6673, 0.1656, 0.0568], ["Ga", 0.8339, 0.5013, 0.0575], ["Ga", 0.0019, 0.835, 0.0558], ["Ga", 0.0005, 0.3329, 0.0571], ["N", 0.0, 0.5, 0.0709], ["N", 0.1667, 0.8333, 0.0709], ["N", 0.0, 0.0, 0.0709], ["N", 0.1667, 0.3333, 0.0709], ["N", 0.3333, 0.6667, 0.0709], ["N", 0.3333, 0.1667, 0.0709], ["N", 0.5, 0.5, 0.0709], ["N", 0.6667, 0.8333, 0.0709], ["N", 0.5, 0.0, 0.0709], ["N", 0.6667, 0.3333, 0.0709], ["N", 0.8333, 0.6667, 0.0709], ["N", 0.8333, 0.1667, 0.0709], ["Ga", 0.0, 0.5, 0.1138], ["Ga", 0.1667, 0.8333, 0.1138], ["Ga", 0.0, 0.0, 0.1138], ["Ga", 0.1667, 0.3333, 0.1138], ["Ga", 0.3333, 0.6667, 0.1138], ["Ga", 0.3333, 0.1667, 0.1138], ["Ga", 0.5, 0.5, 0.1138], ["Ga", 0.6667, 0.8333, 0.1138], ["Ga", 0.5, 0.0, 0.1138], ["Ga", 0.6667, 0.3333, 0.1138], ["Ga", 0.8333, 0.6667, 0.1138], ["Ga", 0.8333, 0.1667, 0.1138], ["N", 0.1667, 0.6667, 0.1278], ["N", 0.3333, 1.0, 0.1278], ["N", 0.1667, 0.1667, 0.1278], ["N", 0.3333, 0.5, 0.1278], ["N", 0.5, 0.8333, 0.1278], ["N", 0.5, 0.3333, 0.1278], ["N", 0.6667, 0.6667, 0.1278], ["N", 0.8333, 1.0, 0.1278], ["N", 0.6667, 0.1667, 0.1278], ["N", 0.8333, 0.5, 0.1278], ["N", 0.0, 0.8333, 0.1278], ["N", 1.0, 0.3333, 0.1278], ["Ga", 0.1667, 0.6667, 0.1707], ["Ga", 0.3333, 1.0, 0.1707], ["Ga", 0.1667, 0.1667, 0.1707], ["Ga", 0.3333, 0.5, 0.1707], ["Ga", 0.5, 0.8333, 0.1707], ["Ga", 0.5, 0.3333, 0.1707], ["Ga", 0.6667, 0.6667, 0.1707], ["Ga", 0.8333, 1.0, 0.1707], ["Ga", 0.6667, 0.1667, 0.1707], ["Ga", 0.8333, 0.5, 0.1707], ["Ga", 0.0, 0.8333, 0.1707], ["Ga", 1.0, 0.3333, 0.1707], ["N", 0.0, 0.5, 0.1847], ["N", 0.1667, 0.8333, 0.1847], ["N", 0.0, 0.0, 0.1847], ["N", 0.1667, 0.3333, 0.1847], ["N", 0.3333, 0.6667, 0.1847], ["N", 0.3333, 0.1667, 0.1847], ["N", 0.5, 0.5, 0.1847], ["N", 0.6667, 0.8333, 0.1847], ["N", 0.5, 0.0, 0.1847], ["N", 0.6667, 0.3333, 0.1847], ["N", 0.8333, 0.6667, 0.1847], ["N", 0.8333, 0.1667, 0.1847], ["Ga", 0.0, 0.5, 0.2276], ["Ga", 0.1667, 0.8333, 0.2276], ["Ga", 0.0, 0.0, 0.2276], ["Ga", 0.1667, 0.3333, 0.2276], ["Ga", 0.3333, 0.6667, 0.2276], ["Ga", 0.3333, 0.1667, 0.2276], ["Ga", 0.5, 0.5, 0.2276], ["Ga", 0.6667, 0.8333, 0.2276], ["Ga", 0.5, 0.0, 0.2276], ["Ga", 0.6667, 0.3333, 0.2276], ["Ga", 0.8333, 0.6667, 0.2276], ["Ga", 0.8333, 0.1667, 0.2276], ["N", 0.1667, 0.6667, 0.2416], ["N", 0.3333, 1.0, 0.2416], ["N", 0.1667, 0.1667, 0.2416], ["N", 0.3333, 0.5, 0.2416], ["N", 0.5, 0.8333, 0.2416], ["N", 0.5, 0.3333, 0.2416], ["N", 0.6667, 0.6667, 0.2416], ["N", 0.8333, 1.0, 0.2416], ["N", 0.6667, 0.1667, 0.2416], ["N", 0.8333, 0.5, 0.2416], ["N", 0.0, 0.8333, 0.2416], ["N", 1.0, 0.3333, 0.2416], ["H", 0.3333, 1.0, 0.2639], ["H", 0.1667, 0.1667, 0.2639], ["H", 0.3333, 0.5, 0.2639], ["H", 0.5, 0.8333, 0.2639], ["H", 0.6667, 0.6667, 0.2639], ["H", 0.6667, 0.1667, 0.2639], ["H", 0.8333, 0.5, 0.2639], ["H", 0.0, 0.8333, 0.2639], ["H", 1.0, 0.3333, 0.2639], ["O", 0.9609, 0.603, 0.8619], ["Hf", 0.6806, 0.5943, 0.9258], ["O", 0.8393, 0.918, 0.8216], ["O", 0.6587, 0.4776, 0.7032], ["N", 0.1595, 0.8837, 0.6539], ["O", 0.1215, 0.231, 0.8135], ["O", 0.6793, 0.3677, 0.8541], ["O", 0.8671, 0.1902, 0.9576], ["O", 0.6427, 0.3269, 0.7503], ["O", 0.4171, 0.469, 0.7962], ["O", 0.8657, 0.1835, 0.7963], ["O", 0.8893, 0.7735, 0.9034], ["Nb", 0.3702, 0.9412, 0.926], ["Nb", 0.8541, 0.381, 0.9354], ["O", 0.3098, 0.7484, 0.9092], ["N", 0.1921, 0.8691, 0.9549], ["N", 0.8105, 0.1678, 0.8499], ["O", 0.9179, 0.445, 0.8117], ["Hf", 0.3053, 0.3985, 0.8766], ["Hf", 0.0122, 0.9252, 0.8029], ["O", 0.341, 0.681, 0.6557], ["Hf", 0.0101, 0.3228, 0.8281], ["N", 0.4968, 0.0098, 0.7528], ["Nb", 0.8114, 0.8292, 0.7477], ["O", 0.7232, 0.2189, 0.9071], ["O", 0.594, 0.1213, 0.8068], ["Hf", 0.5512, 0.4407, 0.7612], ["Nb", 0.7928, 0.5339, 0.8346], ["Hf", 0.9803, 0.8409, 0.6775], ["O", 0.4698, 0.4658, 0.655], ["O", 0.8371, 0.8656, 0.7057], ["O", 0.9825, 0.8216, 0.7601], ["Hf", 0.3951, 0.0437, 0.7899], ["O", 0.3009, 0.8499, 0.7061], ["O", 0.4483, 0.9716, 0.6567], ["O", 0.0163, 0.9075, 0.8524], ["N", 0.5071, 0.8178, 0.8025], ["O", 0.8775, 0.0379, 0.8988], ["O", 0.5398, 0.9479, 0.8989], ["Nb", 0.3899, 0.6214, 0.8124], ["N", 0.1132, 0.3371, 0.7597], ["N", 0.6656, 0.368, 0.6542], ["O", 0.0342, 0.6165, 0.9205], ["N", 0.6346, 0.8559, 0.6574], ["Hf", 0.1041, 0.6567, 0.7972], ["O", 0.1701, 0.8752, 0.898], ["O", 0.3528, 0.1724, 0.6557], ["O", 0.1243, 0.3667, 0.8631], ["N", 0.6771, 0.657, 0.7577], ["O", 0.3128, 0.6613, 0.9633], ["Hf", 0.1242, 0.7858, 0.7352], ["Hf", 0.8068, 0.0124, 0.68], ["O", 0.7212, 0.3267, 0.9649], ["Hf", 0.4736, 0.7392, 0.8887], ["O", 0.8562, 0.6869, 0.9583], ["O", 0.9494, 0.9809, 0.6545], ["Hf", 0.7452, 0.2974, 0.7863], ["Nb", 0.0942, 0.7918, 0.8611], ["O", 0.1432, 0.3397, 0.6539], ["O", 0.8502, 0.666, 0.6542], ["O", 0.9772, 0.0324, 0.7696], ["Nb", 0.3009, 0.9948, 0.6807], ["Nb", 0.9411, 0.1763, 0.7533], ["O", 0.1861, 0.5394, 0.8133], ["Hf", 0.1843, 0.5563, 0.9328], ["Nb", 0.4721, 0.8229, 0.6785], ["N", 0.4118, 0.6061, 0.8526], ["Hf", 0.7089, 0.9957, 0.8157], ["Hf", 0.8139, 0.8414, 0.8693], ["O", 0.1894, 0.3541, 0.9587], ["Nb", 0.8247, 0.5016, 0.6831], ["Nb", 0.5159, 0.3494, 0.6756], ["O", 0.3602, 0.2183, 0.9608], ["O", 0.226, 0.8014, 0.8356], ["O", 0.8314, 0.3554, 0.7002], ["N", 0.4933, 0.4127, 0.9051], ["O", 0.2308, 0.8516, 0.7758], ["O", 0.2056, 0.253, 0.9091], ["O", 0.6418, 0.7308, 0.9022], ["N", 0.7157, 0.9353, 0.7618], ["N", 0.4152, 0.2319, 0.7813], ["Nb", 0.372, 0.3659, 0.9399], ["O", 0.3745, 0.3, 0.8478], ["O", 0.2193, 0.046, 0.8117], ["Nb", 0.3046, 0.2613, 0.8103], ["O", 0.9633, 0.6762, 0.7045], ["O", 0.0091, 0.4887, 0.9639], ["O", 0.482, 0.9872, 0.9587], ["O", 0.6973, 0.4613, 0.7984], ["O", 0.7357, 0.6528, 0.8495], ["O", 0.492, 0.7614, 0.717], ["Nb", 0.2626, 0.4801, 0.7393], ["Nb", 0.0256, 0.7706, 0.9318], ["N", 0.7946, 0.2262, 0.7488], ["O", 0.4782, 0.1777, 0.7026], ["O", 0.34, 0.5372, 0.9106], ["O", 0.9736, 0.4888, 0.6555], ["O", 0.9493, 0.1704, 0.7095], ["N", 0.7566, 0.4635, 0.9152], ["O", 0.648, 0.0337, 0.7003], ["O", 0.9701, 0.7204, 0.8127], ["O", 0.8523, 0.1782, 0.6547], ["O", 0.1698, 0.4888, 0.7064], ["Hf", 0.5932, 0.3039, 0.8937], ["O", 0.144, 0.9586, 0.7074], ["Nb", 0.7391, 0.0793, 0.8851], ["Nb", 0.6245, 0.1576, 0.726], ["Nb", 0.5201, 0.8455, 0.7566], ["O", 0.0135, 0.0328, 0.9577], ["O", 0.3446, 0.6414, 0.764], ["O", 0.3981, 0.4247, 0.7333], ["O", 0.4316, 0.1114, 0.9077], ["Hf", 0.0132, 0.351, 0.6797], ["N", 0.5292, 0.5234, 0.959], ["Hf", 0.0186, 0.1813, 0.9325], ["O", 0.0588, 0.606, 0.7563], ["O", 0.0115, 0.3621, 0.917], ["O", 0.6568, 0.8935, 0.8593]]}, "structure_after_r2scan": {"lattice_angstrom": [[9.567, 5.524, 0.0], [-9.567, 5.524, 0.0], [0.0, 0.0, 45.654]], "sites_fractional": [["Ga", 0.9946, 0.4973, 0.6146], ["Ga", 0.1612, 0.835, 0.6139], ["Ga", 0.9909, 0.9963, 0.6139], ["Ga", 0.1619, 0.3307, 0.6145], ["Ga", 0.3275, 0.663, 0.6145], ["Ga", 0.3296, 0.164, 0.6148], ["Ga", 0.4924, 0.4949, 0.6151], ["Ga", 0.6578, 0.831, 0.616], ["Ga", 0.4904, 0.9939, 0.6155], ["Ga", 0.663, 0.3326, 0.6135], ["Ga", 0.8289, 0.6622, 0.6135], ["Ga", 0.8315, 0.1661, 0.6142], ["N", 0.1615, 0.6659, 0.6014], ["N", 0.3304, 0.9996, 0.5999], ["N", 0.1618, 0.1622, 0.6014], ["N", 0.3289, 0.4979, 0.6006], ["N", 0.4929, 0.8307, 0.6003], ["N", 0.4948, 0.3305, 0.5999], ["N", 0.6607, 0.6641, 0.602], ["N", 0.8253, 0.9968, 0.6002], ["N", 0.6604, 0.1618, 0.602], ["N", 0.8301, 0.4975, 0.5995], ["N", 0.9928, 0.8312, 0.5996], ["N", 0.9958, 0.3326, 0.5998], ["Ga", 0.1661, 0.6666, 0.5582], ["Ga", 0.3336, 0.0004, 0.5576], ["Ga", 0.1663, 0.1661, 0.5581], ["Ga", 0.333, 0.4999, 0.5579], ["Ga", 0.4994, 0.8334, 0.5579], ["Ga", 0.4992, 0.333, 0.5576], ["Ga", 0.6657, 0.6666, 0.5584], ["Ga", 0.832, 0.9994, 0.5578], ["Ga", 0.6656, 0.1655, 0.5583], ["Ga", 0.8334, 0.4999, 0.5573], ["Ga", 0.9992, 0.8333, 0.5574], ["Ga", 0.9995, 0.3334, 0.5576], ["N", 0.0, 0.5, 0.5437], ["N", 0.1667, 0.8333, 0.5437], ["N", 0.0, 0.0, 0.5437], ["N", 0.1667, 0.3333, 0.5437], ["N", 0.3333, 0.6667, 0.5437], ["N", 0.3333, 0.1667, 0.5437], ["N", 0.5, 0.5, 0.5437], ["N", 0.6667, 0.8333, 0.5437], ["N", 0.5, 0.0, 0.5437], ["N", 0.6667, 0.3333, 0.5437], ["N", 0.8333, 0.6667, 0.5437], ["N", 0.8333, 0.1667, 0.5437], ["Ga", 0.0, 0.5, 0.5008], ["Ga", 0.1667, 0.8333, 0.5008], ["Ga", 0.0, 0.0, 0.5008], ["Ga", 0.1667, 0.3333, 0.5008], ["Ga", 0.3333, 0.6667, 0.5008], ["Ga", 0.3333, 0.1667, 0.5008], ["Ga", 0.5, 0.5, 0.5008], ["Ga", 0.6667, 0.8333, 0.5008], ["Ga", 0.5, 0.0, 0.5008], ["Ga", 0.6667, 0.3333, 0.5008], ["Ga", 0.8333, 0.6667, 0.5008], ["Ga", 0.8333, 0.1667, 0.5008], ["N", 0.1667, 0.6667, 0.4868], ["N", 0.3333, 1.0, 0.4868], ["N", 0.1667, 0.1667, 0.4868], ["N", 0.3333, 0.5, 0.4868], ["N", 0.5, 0.8333, 0.4868], ["N", 0.5, 0.3333, 0.4868], ["N", 0.6667, 0.6667, 0.4868], ["N", 0.8333, 1.0, 0.4868], ["N", 0.6667, 0.1667, 0.4868], ["N", 0.8333, 0.5, 0.4868], ["N", 0.0, 0.8333, 0.4868], ["N", 1.0, 0.3333, 0.4868], ["Ga", 0.1667, 0.6667, 0.4439], ["Ga", 0.3333, 1.0, 0.4439], ["Ga", 0.1667, 0.1667, 0.4439], ["Ga", 0.3333, 0.5, 0.4439], ["Ga", 0.5, 0.8333, 0.4439], ["Ga", 0.5, 0.3333, 0.4439], ["Ga", 0.6667, 0.6667, 0.4439], ["Ga", 0.8333, 1.0, 0.4439], ["Ga", 0.6667, 0.1667, 0.4439], ["Ga", 0.8333, 0.5, 0.4439], ["Ga", 0.0, 0.8333, 0.4439], ["Ga", 1.0, 0.3333, 0.4439], ["N", 0.0, 0.5, 0.4299], ["N", 0.1667, 0.8333, 0.4299], ["N", 0.0, 0.0, 0.4299], ["N", 0.1667, 0.3333, 0.4299], ["N", 0.3333, 0.6667, 0.4299], ["N", 0.3333, 0.1667, 0.4299], ["N", 0.5, 0.5, 0.4299], ["N", 0.6667, 0.8333, 0.4299], ["N", 0.5, 0.0, 0.4299], ["N", 0.6667, 0.3333, 0.4299], ["N", 0.8333, 0.6667, 0.4299], ["N", 0.8333, 0.1667, 0.4299], ["Ga", 0.0, 0.5, 0.387], ["Ga", 0.1667, 0.8333, 0.387], ["Ga", 0.0, 0.0, 0.387], ["Ga", 0.1667, 0.3333, 0.387], ["Ga", 0.3333, 0.6667, 0.387], ["Ga", 0.3333, 0.1667, 0.387], ["Ga", 0.5, 0.5, 0.387], ["Ga", 0.6667, 0.8333, 0.387], ["Ga", 0.5, 0.0, 0.387], ["Ga", 0.6667, 0.3333, 0.387], ["Ga", 0.8333, 0.6667, 0.387], ["Ga", 0.8333, 0.1667, 0.387], ["N", 0.1667, 0.6667, 0.373], ["N", 0.3333, 1.0, 0.373], ["N", 0.1667, 0.1667, 0.373], ["N", 0.3333, 0.5, 0.373], ["N", 0.5, 0.8333, 0.373], ["N", 0.5, 0.3333, 0.373], ["N", 0.6667, 0.6667, 0.373], ["N", 0.8333, 1.0, 0.373], ["N", 0.6667, 0.1667, 0.373], ["N", 0.8333, 0.5, 0.373], ["N", 0.0, 0.8333, 0.373], ["N", 1.0, 0.3333, 0.373], ["H", 0.3333, 1.0, 0.3507], ["H", 0.1667, 0.1667, 0.3507], ["H", 0.3333, 0.5, 0.3507], ["H", 0.5, 0.8333, 0.3507], ["H", 0.6667, 0.6667, 0.3507], ["H", 0.6667, 0.1667, 0.3507], ["H", 0.8333, 0.5, 0.3507], ["H", 0.0, 0.8333, 0.3507], ["H", 1.0, 0.3333, 0.3507], ["Ga", 0.0053, 0.5014, 0.0027], ["Ga", 0.1756, 0.8391, 0.9964], ["Ga", 0.0078, 0.0051, 0.9978], ["Ga", 0.1725, 0.3382, 0.9999], ["Ga", 0.3342, 0.665, 0.0014], ["Ga", 0.3401, 0.1724, 0.0006], ["Ga", 0.5084, 0.5044, 0.9996], ["Ga", 0.6715, 0.8367, 0.007], ["Ga", 0.5025, 0.0012, 0.9984], ["Ga", 0.674, 0.3331, 0.0017], ["Ga", 0.8426, 0.6705, 0.9994], ["Ga", 0.8389, 0.1719, 0.9973], ["N", 0.1705, 0.6733, 0.0145], ["N", 0.3384, 0.0037, 0.0131], ["N", 0.1717, 0.1704, 0.0138], ["N", 0.3405, 0.5011, 0.0148], ["N", 0.5029, 0.8351, 0.0139], ["N", 0.509, 0.3377, 0.0145], ["N", 0.6758, 0.6711, 0.0141], ["N", 0.8394, 0.0043, 0.0131], ["N", 0.6696, 0.1617, 0.0139], ["N", 0.8384, 0.5047, 0.0148], ["N", 0.0079, 0.8385, 0.0124], ["N", 0.0044, 0.3325, 0.0148], ["Ga", 0.1667, 0.6685, 0.0568], ["Ga", 0.3333, 1.0, 0.0561], ["Ga", 0.1673, 0.1675, 0.0564], ["Ga", 0.3337, 0.4993, 0.0569], ["Ga", 0.4987, 0.834, 0.0573], ["Ga", 0.501, 0.3336, 0.0569], ["Ga", 0.6678, 0.6653, 0.0574], ["Ga", 0.8366, 0.0033, 0.0568], ["Ga", 0.6671, 0.1652, 0.0564], ["Ga", 0.8339, 0.5009, 0.0572], ["Ga", 0.002, 0.8345, 0.0557], ["Ga", 0.0006, 0.3326, 0.0569], ["N", 0.0, 0.5, 0.0709], ["N", 0.1667, 0.8333, 0.0709], ["N", 0.0, 0.0, 0.0709], ["N", 0.1667, 0.3333, 0.0709], ["N", 0.3333, 0.6667, 0.0709], ["N", 0.3333, 0.1667, 0.0709], ["N", 0.5, 0.5, 0.0709], ["N", 0.6667, 0.8333, 0.0709], ["N", 0.5, 0.0, 0.0709], ["N", 0.6667, 0.3333, 0.0709], ["N", 0.8333, 0.6667, 0.0709], ["N", 0.8333, 0.1667, 0.0709], ["Ga", 0.0, 0.5, 0.1138], ["Ga", 0.1667, 0.8333, 0.1138], ["Ga", 0.0, 0.0, 0.1138], ["Ga", 0.1667, 0.3333, 0.1138], ["Ga", 0.3333, 0.6667, 0.1138], ["Ga", 0.3333, 0.1667, 0.1138], ["Ga", 0.5, 0.5, 0.1138], ["Ga", 0.6667, 0.8333, 0.1138], ["Ga", 0.5, 0.0, 0.1138], ["Ga", 0.6667, 0.3333, 0.1138], ["Ga", 0.8333, 0.6667, 0.1138], ["Ga", 0.8333, 0.1667, 0.1138], ["N", 0.1667, 0.6667, 0.1278], ["N", 0.3333, 1.0, 0.1278], ["N", 0.1667, 0.1667, 0.1278], ["N", 0.3333, 0.5, 0.1278], ["N", 0.5, 0.8333, 0.1278], ["N", 0.5, 0.3333, 0.1278], ["N", 0.6667, 0.6667, 0.1278], ["N", 0.8333, 1.0, 0.1278], ["N", 0.6667, 0.1667, 0.1278], ["N", 0.8333, 0.5, 0.1278], ["N", 0.0, 0.8333, 0.1278], ["N", 1.0, 0.3333, 0.1278], ["Ga", 0.1667, 0.6667, 0.1707], ["Ga", 0.3333, 1.0, 0.1707], ["Ga", 0.1667, 0.1667, 0.1707], ["Ga", 0.3333, 0.5, 0.1707], ["Ga", 0.5, 0.8333, 0.1707], ["Ga", 0.5, 0.3333, 0.1707], ["Ga", 0.6667, 0.6667, 0.1707], ["Ga", 0.8333, 1.0, 0.1707], ["Ga", 0.6667, 0.1667, 0.1707], ["Ga", 0.8333, 0.5, 0.1707], ["Ga", 0.0, 0.8333, 0.1707], ["Ga", 1.0, 0.3333, 0.1707], ["N", 0.0, 0.5, 0.1847], ["N", 0.1667, 0.8333, 0.1847], ["N", 0.0, 0.0, 0.1847], ["N", 0.1667, 0.3333, 0.1847], ["N", 0.3333, 0.6667, 0.1847], ["N", 0.3333, 0.1667, 0.1847], ["N", 0.5, 0.5, 0.1847], ["N", 0.6667, 0.8333, 0.1847], ["N", 0.5, 0.0, 0.1847], ["N", 0.6667, 0.3333, 0.1847], ["N", 0.8333, 0.6667, 0.1847], ["N", 0.8333, 0.1667, 0.1847], ["Ga", 0.0, 0.5, 0.2276], ["Ga", 0.1667, 0.8333, 0.2276], ["Ga", 0.0, 0.0, 0.2276], ["Ga", 0.1667, 0.3333, 0.2276], ["Ga", 0.3333, 0.6667, 0.2276], ["Ga", 0.3333, 0.1667, 0.2276], ["Ga", 0.5, 0.5, 0.2276], ["Ga", 0.6667, 0.8333, 0.2276], ["Ga", 0.5, 0.0, 0.2276], ["Ga", 0.6667, 0.3333, 0.2276], ["Ga", 0.8333, 0.6667, 0.2276], ["Ga", 0.8333, 0.1667, 0.2276], ["N", 0.1667, 0.6667, 0.2416], ["N", 0.3333, 1.0, 0.2416], ["N", 0.1667, 0.1667, 0.2416], ["N", 0.3333, 0.5, 0.2416], ["N", 0.5, 0.8333, 0.2416], ["N", 0.5, 0.3333, 0.2416], ["N", 0.6667, 0.6667, 0.2416], ["N", 0.8333, 1.0, 0.2416], ["N", 0.6667, 0.1667, 0.2416], ["N", 0.8333, 0.5, 0.2416], ["N", 0.0, 0.8333, 0.2416], ["N", 1.0, 0.3333, 0.2416], ["H", 0.3333, 1.0, 0.2639], ["H", 0.1667, 0.1667, 0.2639], ["H", 0.3333, 0.5, 0.2639], ["H", 0.5, 0.8333, 0.2639], ["H", 0.6667, 0.6667, 0.2639], ["H", 0.6667, 0.1667, 0.2639], ["H", 0.8333, 0.5, 0.2639], ["H", 0.0, 0.8333, 0.2639], ["H", 1.0, 0.3333, 0.2639], ["O", 0.9655, 0.5863, 0.8608], ["Hf", 0.6795, 0.5817, 0.9252], ["O", 0.8361, 0.8979, 0.8203], ["O", 0.6598, 0.4651, 0.7035], ["N", 0.1587, 0.8753, 0.6538], ["O", 0.1175, 0.2008, 0.8126], ["O", 0.6773, 0.35, 0.8532], ["O", 0.8664, 0.1824, 0.9575], ["O", 0.6418, 0.3082, 0.7501], ["O", 0.4137, 0.4444, 0.796], ["O", 0.864, 0.1645, 0.7952], ["O", 0.8892, 0.76, 0.9024], ["Nb", 0.3675, 0.926, 0.9249], ["Nb", 0.8543, 0.3723, 0.9344], ["O", 0.308, 0.7331, 0.9084], ["N", 0.1887, 0.8568, 0.9539], ["N", 0.8148, 0.15, 0.849], ["O", 0.919, 0.426, 0.8108], ["Hf", 0.3037, 0.3809, 0.8762], ["Hf", 0.0114, 0.9099, 0.802], ["O", 0.3371, 0.6698, 0.6552], ["Hf", 0.0121, 0.3024, 0.8264], ["N", 0.4905, 0.9874, 0.7528], ["Nb", 0.8074, 0.8099, 0.7473], ["O", 0.7227, 0.2067, 0.9061], ["O", 0.5964, 0.1004, 0.8067], ["Hf", 0.5507, 0.4213, 0.7614], ["Nb", 0.7959, 0.5167, 0.8342], ["Hf", 0.9791, 0.8288, 0.6776], ["O", 0.4723, 0.4565, 0.655], ["O", 0.8351, 0.8524, 0.7053], ["O", 0.9785, 0.8025, 0.76], ["Hf", 0.3941, 0.0184, 0.7909], ["O", 0.2994, 0.8363, 0.7053], ["O", 0.4466, 0.9613, 0.6566], ["O", 0.0156, 0.892, 0.8516], ["N", 0.5053, 0.7984, 0.8019], ["O", 0.8764, 0.0273, 0.8994], ["O", 0.5376, 0.9328, 0.8978], ["Nb", 0.3905, 0.6013, 0.8118], ["N", 0.1115, 0.3207, 0.7596], ["N", 0.6644, 0.3542, 0.6546], ["O", 0.0305, 0.5991, 0.9195], ["N", 0.6317, 0.8443, 0.657], ["Hf", 0.1034, 0.6364, 0.7961], ["O", 0.1694, 0.8581, 0.897], ["O", 0.3531, 0.1641, 0.6558], ["O", 0.1244, 0.3474, 0.8615], ["N", 0.6697, 0.6379, 0.7572], ["O", 0.3157, 0.6531, 0.9628], ["Hf", 0.1241, 0.77, 0.7347], ["Hf", 0.8055, 0.9996, 0.6797], ["O", 0.7227, 0.3241, 0.9642], ["Hf", 0.472, 0.7232, 0.8879], ["O", 0.8554, 0.6765, 0.9579], ["O", 0.9459, 0.9672, 0.6541], ["Hf", 0.7439, 0.2788, 0.7859], ["Nb", 0.0959, 0.7766, 0.8596], ["O", 0.1424, 0.3264, 0.6535], ["O", 0.8513, 0.6557, 0.6539], ["O", 0.9734, 0.013, 0.7682], ["Nb", 0.2997, 0.9851, 0.6808], ["Nb", 0.9396, 0.1585, 0.7526], ["O", 0.1876, 0.5207, 0.8124], ["Hf", 0.1849, 0.5443, 0.9328], ["Nb", 0.4689, 0.809, 0.6783], ["N", 0.4124, 0.5873, 0.852], ["Hf", 0.7071, 0.9784, 0.8155], ["Hf", 0.8127, 0.8244, 0.8678], ["O", 0.1894, 0.35, 0.9585], ["Nb", 0.825, 0.4884, 0.6828], ["Nb", 0.5162, 0.3402, 0.6763], ["O", 0.3576, 0.2097, 0.9609], ["O", 0.2311, 0.7893, 0.8347], ["O", 0.8413, 0.351, 0.7007], ["N", 0.4925, 0.3997, 0.9051], ["O", 0.2288, 0.831, 0.7749], ["O", 0.204, 0.2409, 0.9094], ["O", 0.6408, 0.7151, 0.9009], ["N", 0.7145, 0.9191, 0.7602], ["N", 0.4196, 0.2095, 0.7827], ["Nb", 0.3723, 0.3578, 0.9394], ["O", 0.3717, 0.2781, 0.8484], ["O", 0.2178, 0.0238, 0.8108], ["Nb", 0.3052, 0.2396, 0.8104], ["O", 0.9632, 0.6639, 0.7042], ["O", 0.0104, 0.4813, 0.9634], ["O", 0.4785, 0.9758, 0.958], ["O", 0.7029, 0.4477, 0.7976], ["O", 0.7381, 0.6361, 0.8487], ["O", 0.486, 0.7419, 0.7162], ["Nb", 0.2646, 0.4592, 0.7388], ["Nb", 0.0227, 0.7541, 0.9306], ["N", 0.7888, 0.2044, 0.7481], ["O", 0.476, 0.1643, 0.7027], ["O", 0.3387, 0.523, 0.9098], ["O", 0.9744, 0.4769, 0.6553], ["O", 0.9491, 0.1573, 0.7088], ["N", 0.7553, 0.4514, 0.9137], ["O", 0.6444, 0.0172, 0.7003], ["O", 0.9746, 0.7054, 0.8127], ["O", 0.8512, 0.1667, 0.6547], ["O", 0.1774, 0.473, 0.7057], ["Hf", 0.5911, 0.289, 0.8929], ["O", 0.1438, 0.9463, 0.7077], ["Nb", 0.7383, 0.0654, 0.8845], ["Nb", 0.6167, 0.1365, 0.7263], ["Nb", 0.5182, 0.8246, 0.7561], ["O", 0.0129, 0.0277, 0.9583], ["O", 0.3462, 0.6197, 0.7634], ["O", 0.3959, 0.3975, 0.733], ["O", 0.4285, 0.0959, 0.9065], ["Hf", 0.015, 0.3393, 0.6798], ["N", 0.5297, 0.5167, 0.9586], ["Hf", 0.0169, 0.1709, 0.9321], ["O", 0.058, 0.5881, 0.7553], ["O", 0.0111, 0.3511, 0.9164], ["O", 0.6565, 0.8787, 0.8585]]}, "definitions": "The barrier for holes is the channel's valence edge less the insulator's, and that for electrons is the insulator's conduction edge less the channel's. By our own rule, the glass's valence edge passes over one filled level for every 20 anions, which in oxides usually puts it 0.2 to 0.7 eV under the highest, and with nitrogen can put it further. Its conduction edge passes over up to as many empty levels that are spread over fewer than ten atoms.", "run_times": ["r²SCAN and HSE06 on the channel's crystal (4 atoms): 11 s on 16 vCPUs (Intel Xeon).", "melt, quench and vibrations of the glass with PET-MAD, 6 runs (103 atoms): 875 to 1,107 s each on 4 vCPUs (Intel Xeon).", "r²SCAN relaxation of the glass in the DFT code, 6 runs (103 atoms): 410 to 1,751 s each on 16 vCPUs (AMD EPYC, Intel Xeon).", "levels of the glass in the DFT code, once with HSE06 and twice with dielectric-dependent PBE0, 6 runs (103 atoms): 524 to 1,019 s each on 16 vCPUs (Intel Xeon).", "melt and quench of the insulator on the channel with PET-MAD, 10 runs (286 atoms): 669 to 1,629 s each on 16 vCPUs (AMD EPYC, Intel Xeon).", "r²SCAN relaxation of the stack in the DFT code, 10 runs (376 atoms): 386 to 1,459 s each on 16 vCPUs (AMD EPYC, Intel Xeon)."]}